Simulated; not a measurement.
{"series": "a molecule that takes the H off one passivated site (at H176, a dangling bond on Si, backed by two N and one O) in a stack of Si₂N₂O on Si(001), by the molecule", "what_changes": "the molecule", "about": "These values are gathered from the members' own records, and the series may have further members that aren't given here. A pair of members is compared in the methods that have both. The methods disagree on it if two put it in opposite orders, each by more than any stated margin, and it's otherwise too close to tell if one is within that margin. Signs are counted likewise. A percentage is null where the mean size is within the margin. Agreement between methods doesn't show that they're right.", "quantities": [{"quantity": "the barrier from the start, in eV", "methods_and_checks": [{"for": ["HF"], "about": "Plane-wave PAW DFT, with waves that fade out about a cutoff of 510 eV and end at 561, the one k-point (¼, ¼, ¼) and 0.01 eV of Gaussian smearing. A learned potential proposed each route, and r²SCAN and HSE06 each relaxed its ends and its elastic band, unless a member's note says otherwise. The other hybrids are single points on HSE06's path, and the other functionals on r²SCAN's. Each member has its own lowest route, so the partner atoms can differ, as well as what the series changes. A route has a start and an end. Each is this route's own local minimum, with the reactants or the products side by side, and their lowest form can lie well under it. A site alone was relaxed once from the clean stack's structure, with no search for lower forms. Against 10 measured activation energies of H₂'s reaction with dangling bonds and of the H's loss, with zero-point terms, HSE06 was 0.35 eV off on average (16% of their size). That missed our marks, but beat predicting no change between like cases. The others' mean misses were: HISS 0.36 eV (17%), r²SCAN 0.39 eV (18%). At the Si and Ge of a channel, its barriers counted from H₂ in the gas were on average 0.33 eV too low (21%), and its energies to free an H atom 0.48 eV too high (18%). Some of the measured barriers count from H₂ dissolved in the oxide, which could move that first error by 0.1 eV (6%) either way. Those are all in Si, SiGe, SiC or SiO₂, and no other material's, passivant's or step's energy was checked."}, {"for": ["H₂", "H₂O", "NH₃"], "about": "Plane-wave PAW DFT, with waves that fade out about a cutoff of 510 eV and end at 561, the one k-point (¼, ¼, ¼) and 0.01 eV of Gaussian smearing. A learned potential proposed each route, and r²SCAN and HSE06 each relaxed its ends and its elastic band, unless a member's note says otherwise. The other hybrids are single points on HSE06's path, and the other functionals on r²SCAN's. Each member has its own lowest route, so the partner atoms can differ, as well as what the series changes. A route has a start and an end. Each is this route's own local minimum, with the reactants or the products side by side, and their lowest form can lie well under it. Against 10 measured activation energies of H₂'s reaction with dangling bonds and of the H's loss, with zero-point terms, HSE06 was 0.35 eV off on average (16% of their size). That missed our marks, but beat predicting no change between like cases. The others' mean misses were: HISS 0.36 eV (17%), r²SCAN 0.39 eV (18%). At the Si and Ge of a channel, its barriers counted from H₂ in the gas were on average 0.33 eV too low (21%), and its energies to free an H atom 0.48 eV too high (18%). Some of the measured barriers count from H₂ dissolved in the oxide, which could move that first error by 0.1 eV (6%) either way. Those are all in Si, SiGe, SiC or SiO₂, and no other material's, passivant's or step's energy was checked."}], "members": [{"member": "HF", "note": "In r²SCAN another route's start, with the reactants placed otherwise, lies 0.15 eV under this one's, so the barrier from there is that much higher.", "HSE06": 1.52, "HISS": 1.64, "r²SCAN": 1.41, "r²SCAN+rVV10": 1.39, "RPBE": 1.39}, {"member": "H₂", "HSE06": 2.41, "HISS": 2.61, "r²SCAN": 2.34, "r²SCAN+rVV10": 2.31, "RPBE": 2.28}, {"member": "H₂O", "HSE06": 1.89, "HISS": 2.06, "r²SCAN": 1.78, "r²SCAN+rVV10": 1.75, "RPBE": 1.77}, {"member": "NH₃", "note": "In HSE06 and r²SCAN the step between the relaxed ends differs from its name, as Si4–N246 also breaks.", "HSE06": 2.48, "HISS": 2.66, "r²SCAN": 2.37, "r²SCAN+rVV10": 2.32, "RPBE": 2.31}], "agreement": {"margin": 0.05, "all methods": {"on_each_member's_sign": {"agree": 4, "disagree": 0}, "on_each_pair's_order": {"agree": 5, "disagree": 0, "too_close_to_tell": 1}}, "HISS against HSE06": {"on_each_member's_sign": {"agree": 4, "disagree": 0}, "on_each_pair's_order": {"agree": 5, "disagree": 0, "too_close_to_tell": 1}, "mean_difference": 0.167, "mean_absolute_difference_as_percent_of_the_mean_size": 8.1, "mean_absolute_difference_in_changes_between_members_as_percent_of_their_mean_size": 7.4}, "r²SCAN against HSE06": {"on_each_member's_sign": {"agree": 4, "disagree": 0}, "on_each_pair's_order": {"agree": 5, "disagree": 0, "too_close_to_tell": 1}, "mean_difference": -0.1, "mean_absolute_difference_as_percent_of_the_mean_size": 4.8, "mean_absolute_difference_in_changes_between_members_as_percent_of_their_mean_size": 3.5}, "r²SCAN+rVV10 against HSE06": {"on_each_member's_sign": {"agree": 4, "disagree": 0}, "on_each_pair's_order": {"agree": 5, "disagree": 0, "too_close_to_tell": 1}, "mean_difference": -0.133, "mean_absolute_difference_as_percent_of_the_mean_size": 6.4, "mean_absolute_difference_in_changes_between_members_as_percent_of_their_mean_size": 5.6}, "RPBE against HSE06": {"on_each_member's_sign": {"agree": 4, "disagree": 0}, "on_each_pair's_order": {"agree": 5, "disagree": 0, "too_close_to_tell": 1}, "mean_difference": -0.138, "mean_absolute_difference_as_percent_of_the_mean_size": 6.6, "mean_absolute_difference_in_changes_between_members_as_percent_of_their_mean_size": 4.4}}}, {"quantity": "the reverse barrier, in eV", "methods_and_checks": [{"for": ["HF"], "about": "Plane-wave PAW DFT, with waves that fade out about a cutoff of 510 eV and end at 561, the one k-point (¼, ¼, ¼) and 0.01 eV of Gaussian smearing. A learned potential proposed each route, and r²SCAN and HSE06 each relaxed its ends and its elastic band, unless a member's note says otherwise. The other hybrids are single points on HSE06's path, and the other functionals on r²SCAN's. Each member has its own lowest route, so the partner atoms can differ, as well as what the series changes. A route has a start and an end. Each is this route's own local minimum, with the reactants or the products side by side, and their lowest form can lie well under it. A site alone was relaxed once from the clean stack's structure, with no search for lower forms. Against 10 measured activation energies of H₂'s reaction with dangling bonds and of the H's loss, with zero-point terms, HSE06 was 0.35 eV off on average (16% of their size). That missed our marks, but beat predicting no change between like cases. The others' mean misses were: HISS 0.36 eV (17%), r²SCAN 0.39 eV (18%). At the Si and Ge of a channel, its barriers counted from H₂ in the gas were on average 0.33 eV too low (21%), and its energies to free an H atom 0.48 eV too high (18%). Some of the measured barriers count from H₂ dissolved in the oxide, which could move that first error by 0.1 eV (6%) either way. Those are all in Si, SiGe, SiC or SiO₂, and no other material's, passivant's or step's energy was checked."}, {"for": ["H₂", "H₂O", "NH₃"], "about": "Plane-wave PAW DFT, with waves that fade out about a cutoff of 510 eV and end at 561, the one k-point (¼, ¼, ¼) and 0.01 eV of Gaussian smearing. A learned potential proposed each route, and r²SCAN and HSE06 each relaxed its ends and its elastic band, unless a member's note says otherwise. The other hybrids are single points on HSE06's path, and the other functionals on r²SCAN's. Each member has its own lowest route, so the partner atoms can differ, as well as what the series changes. A route has a start and an end. Each is this route's own local minimum, with the reactants or the products side by side, and their lowest form can lie well under it. Against 10 measured activation energies of H₂'s reaction with dangling bonds and of the H's loss, with zero-point terms, HSE06 was 0.35 eV off on average (16% of their size). That missed our marks, but beat predicting no change between like cases. The others' mean misses were: HISS 0.36 eV (17%), r²SCAN 0.39 eV (18%). At the Si and Ge of a channel, its barriers counted from H₂ in the gas were on average 0.33 eV too low (21%), and its energies to free an H atom 0.48 eV too high (18%). Some of the measured barriers count from H₂ dissolved in the oxide, which could move that first error by 0.1 eV (6%) either way. Those are all in Si, SiGe, SiC or SiO₂, and no other material's, passivant's or step's energy was checked."}], "members": [{"member": "HF", "note": "In r²SCAN another route's start, with the reactants placed otherwise, lies 0.15 eV under this one's, so the barrier from there is that much higher.", "HSE06": 2.25, "HISS": 2.45, "r²SCAN": 2.21, "r²SCAN+rVV10": 2.18, "RPBE": 2.02}, {"member": "H₂", "HSE06": 2.41, "HISS": 2.61, "r²SCAN": 2.34, "r²SCAN+rVV10": 2.31, "RPBE": 2.28}, {"member": "H₂O", "HSE06": 2.33, "HISS": 2.55, "r²SCAN": 2.31, "r²SCAN+rVV10": 2.29, "RPBE": 2.15}, {"member": "NH₃", "note": "In HSE06 and r²SCAN the step between the relaxed ends differs from its name, as Si4–N246 also breaks.", "HSE06": 0.98, "HISS": 1.17, "r²SCAN": 0.96, "r²SCAN+rVV10": 0.95, "RPBE": 0.79}], "agreement": {"margin": 0.05, "all methods": {"on_each_member's_sign": {"agree": 4, "disagree": 0}, "on_each_pair's_order": {"agree": 5, "disagree": 0, "too_close_to_tell": 1}}, "HISS against HSE06": {"on_each_member's_sign": {"agree": 4, "disagree": 0}, "on_each_pair's_order": {"agree": 6, "disagree": 0}, "mean_difference": 0.202, "mean_absolute_difference_as_percent_of_the_mean_size": 10.2, "mean_absolute_difference_in_changes_between_members_as_percent_of_their_mean_size": 2.1}, "r²SCAN against HSE06": {"on_each_member's_sign": {"agree": 4, "disagree": 0}, "on_each_pair's_order": {"agree": 5, "disagree": 0, "too_close_to_tell": 1}, "mean_difference": -0.0375, "mean_absolute_difference_as_percent_of_the_mean_size": 1.9, "mean_absolute_difference_in_changes_between_members_as_percent_of_their_mean_size": 3.9}, "r²SCAN+rVV10 against HSE06": {"on_each_member's_sign": {"agree": 4, "disagree": 0}, "on_each_pair's_order": {"agree": 5, "disagree": 0, "too_close_to_tell": 1}, "mean_difference": -0.06, "mean_absolute_difference_as_percent_of_the_mean_size": 3.0, "mean_absolute_difference_in_changes_between_members_as_percent_of_their_mean_size": 5.5}, "RPBE against HSE06": {"on_each_member's_sign": {"agree": 4, "disagree": 0}, "on_each_pair's_order": {"agree": 6, "disagree": 0}, "mean_difference": -0.183, "mean_absolute_difference_as_percent_of_the_mean_size": 9.2, "mean_absolute_difference_in_changes_between_members_as_percent_of_their_mean_size": 7.1}}}, {"quantity": "the reaction energy, in eV", "methods_and_checks": [{"for": ["HF"], "about": "Plane-wave PAW DFT, with waves that fade out about a cutoff of 510 eV and end at 561, the one k-point (¼, ¼, ¼) and 0.01 eV of Gaussian smearing. A learned potential proposed each route, and r²SCAN and HSE06 each relaxed its ends and its elastic band, unless a member's note says otherwise. The other hybrids are single points on HSE06's path, and the other functionals on r²SCAN's. Each member has its own lowest route, so the partner atoms can differ, as well as what the series changes. A route has a start and an end. Each is this route's own local minimum, with the reactants or the products side by side, and their lowest form can lie well under it. A site alone was relaxed once from the clean stack's structure, with no search for lower forms. Against 10 measured activation energies of H₂'s reaction with dangling bonds and of the H's loss, with zero-point terms, HSE06 was 0.35 eV off on average (16% of their size). That missed our marks, but beat predicting no change between like cases. The others' mean misses were: HISS 0.36 eV (17%), r²SCAN 0.39 eV (18%). At the Si and Ge of a channel, its barriers counted from H₂ in the gas were on average 0.33 eV too low (21%), and its energies to free an H atom 0.48 eV too high (18%). Some of the measured barriers count from H₂ dissolved in the oxide, which could move that first error by 0.1 eV (6%) either way. Those are all in Si, SiGe, SiC or SiO₂, and no other material's, passivant's or step's energy was checked."}, {"for": ["H₂", "H₂O", "NH₃"], "about": "Plane-wave PAW DFT, with waves that fade out about a cutoff of 510 eV and end at 561, the one k-point (¼, ¼, ¼) and 0.01 eV of Gaussian smearing. A learned potential proposed each route, and r²SCAN and HSE06 each relaxed its ends and its elastic band, unless a member's note says otherwise. The other hybrids are single points on HSE06's path, and the other functionals on r²SCAN's. Each member has its own lowest route, so the partner atoms can differ, as well as what the series changes. A route has a start and an end. Each is this route's own local minimum, with the reactants or the products side by side, and their lowest form can lie well under it. Against 10 measured activation energies of H₂'s reaction with dangling bonds and of the H's loss, with zero-point terms, HSE06 was 0.35 eV off on average (16% of their size). That missed our marks, but beat predicting no change between like cases. The others' mean misses were: HISS 0.36 eV (17%), r²SCAN 0.39 eV (18%). At the Si and Ge of a channel, its barriers counted from H₂ in the gas were on average 0.33 eV too low (21%), and its energies to free an H atom 0.48 eV too high (18%). Some of the measured barriers count from H₂ dissolved in the oxide, which could move that first error by 0.1 eV (6%) either way. Those are all in Si, SiGe, SiC or SiO₂, and no other material's, passivant's or step's energy was checked."}], "members": [{"member": "HF", "note": "In r²SCAN another route's start, with the reactants placed otherwise, lies 0.15 eV under this one's, so the barrier from there is that much higher.", "HSE06": -0.72, "HISS": -0.8, "r²SCAN": -0.8, "r²SCAN+rVV10": -0.79, "RPBE": -0.63}, {"member": "H₂", "HSE06": 0.0, "HISS": 0.0, "r²SCAN": 0.0, "r²SCAN+rVV10": 0.0, "RPBE": 0.0}, {"member": "H₂O", "HSE06": -0.44, "HISS": -0.49, "r²SCAN": -0.53, "r²SCAN+rVV10": -0.54, "RPBE": -0.38}, {"member": "NH₃", "note": "In HSE06 and r²SCAN the step between the relaxed ends differs from its name, as Si4–N246 also breaks.", "HSE06": 1.5, "HISS": 1.49, "r²SCAN": 1.41, "r²SCAN+rVV10": 1.38, "RPBE": 1.51}], "agreement": {"margin": 0.05, "all methods": {"on_each_member's_sign": {"agree": 3, "disagree": 0, "too_close_to_tell": 1}, "on_each_pair's_order": {"agree": 6, "disagree": 0}}, "HISS against HSE06": {"on_each_member's_sign": {"agree": 3, "disagree": 0, "too_close_to_tell": 1}, "on_each_pair's_order": {"agree": 6, "disagree": 0}, "mean_difference": -0.035, "mean_absolute_difference_as_percent_of_the_mean_size": 5.3, "mean_absolute_difference_in_changes_between_members_as_percent_of_their_mean_size": 3.9}, "r²SCAN against HSE06": {"on_each_member's_sign": {"agree": 3, "disagree": 0, "too_close_to_tell": 1}, "on_each_pair's_order": {"agree": 6, "disagree": 0}, "mean_difference": -0.065, "mean_absolute_difference_as_percent_of_the_mean_size": 9.8, "mean_absolute_difference_in_changes_between_members_as_percent_of_their_mean_size": 3.9}, "r²SCAN+rVV10 against HSE06": {"on_each_member's_sign": {"agree": 3, "disagree": 0, "too_close_to_tell": 1}, "on_each_pair's_order": {"agree": 6, "disagree": 0}, "mean_difference": -0.0725, "mean_absolute_difference_as_percent_of_the_mean_size": 10.9, "mean_absolute_difference_in_changes_between_members_as_percent_of_their_mean_size": 5.5}, "RPBE against HSE06": {"on_each_member's_sign": {"agree": 3, "disagree": 0, "too_close_to_tell": 1}, "on_each_pair's_order": {"agree": 6, "disagree": 0}, "mean_difference": 0.04, "mean_absolute_difference_as_percent_of_the_mean_size": 6.0, "mean_absolute_difference_in_changes_between_members_as_percent_of_their_mean_size": 4.5}}}, {"quantity": "the top's height over the separated reactants, with the site neutral, any molecule in the gas and any carrier at the band edge of Si, in eV", "methods_and_checks": [{"for": ["HF"], "about": "Plane-wave PAW DFT, with waves that fade out about a cutoff of 510 eV and end at 561, the one k-point (¼, ¼, ¼) and 0.01 eV of Gaussian smearing. A learned potential proposed each route, and r²SCAN and HSE06 each relaxed its ends and its elastic band, unless a member's note says otherwise. The other hybrids are single points on HSE06's path, and the other functionals on r²SCAN's. Each member has its own lowest route, so the partner atoms can differ, as well as what the series changes. A route has a start and an end. Each is this route's own local minimum, with the reactants or the products side by side, and their lowest form can lie well under it. A site alone was relaxed once from the clean stack's structure, with no search for lower forms. Against 10 measured activation energies of H₂'s reaction with dangling bonds and of the H's loss, with zero-point terms, HSE06 was 0.35 eV off on average (16% of their size). That missed our marks, but beat predicting no change between like cases. The others' mean misses were: HISS 0.36 eV (17%), r²SCAN 0.39 eV (18%). At the Si and Ge of a channel, its barriers counted from H₂ in the gas were on average 0.33 eV too low (21%), and its energies to free an H atom 0.48 eV too high (18%). Some of the measured barriers count from H₂ dissolved in the oxide, which could move that first error by 0.1 eV (6%) either way. Those are all in Si, SiGe, SiC or SiO₂, and no other material's, passivant's or step's energy was checked."}, {"for": ["H₂", "H₂O", "NH₃"], "about": "Plane-wave PAW DFT, with waves that fade out about a cutoff of 510 eV and end at 561, the one k-point (¼, ¼, ¼) and 0.01 eV of Gaussian smearing. A learned potential proposed each route, and r²SCAN and HSE06 each relaxed its ends and its elastic band, unless a member's note says otherwise. The other hybrids are single points on HSE06's path, and the other functionals on r²SCAN's. Each member has its own lowest route, so the partner atoms can differ, as well as what the series changes. A route has a start and an end. Each is this route's own local minimum, with the reactants or the products side by side, and their lowest form can lie well under it. Against 10 measured activation energies of H₂'s reaction with dangling bonds and of the H's loss, with zero-point terms, HSE06 was 0.35 eV off on average (16% of their size). That missed our marks, but beat predicting no change between like cases. The others' mean misses were: HISS 0.36 eV (17%), r²SCAN 0.39 eV (18%). At the Si and Ge of a channel, its barriers counted from H₂ in the gas were on average 0.33 eV too low (21%), and its energies to free an H atom 0.48 eV too high (18%). Some of the measured barriers count from H₂ dissolved in the oxide, which could move that first error by 0.1 eV (6%) either way. Those are all in Si, SiGe, SiC or SiO₂, and no other material's, passivant's or step's energy was checked."}], "members": [{"member": "HF", "note": "In r²SCAN another route's start, with the reactants placed otherwise, lies 0.15 eV under this one's, so the barrier from there is that much higher.", "HSE06": 1.83, "HISS": 1.9, "r²SCAN": 1.48, "r²SCAN+rVV10": 1.28, "RPBE": 2.1}, {"member": "H₂", "HSE06": 2.77, "HISS": 2.92, "r²SCAN": 2.64, "r²SCAN+rVV10": 2.51, "RPBE": 2.94}, {"member": "H₂O", "HSE06": 2.43, "HISS": 2.52, "r²SCAN": 2.09, "r²SCAN+rVV10": 1.82, "RPBE": 2.85}, {"member": "NH₃", "note": "In HSE06 and r²SCAN the step between the relaxed ends differs from its name, as Si4–N246 also breaks.", "HSE06": 3.21, "HISS": 3.29, "r²SCAN": 2.88, "r²SCAN+rVV10": 2.56, "RPBE": 3.72}], "agreement": {"margin": 0.05, "all methods": {"on_each_member's_sign": {"agree": 4, "disagree": 0}, "on_each_pair's_order": {"agree": 5, "disagree": 0, "too_close_to_tell": 1}}, "HISS against HSE06": {"on_each_member's_sign": {"agree": 4, "disagree": 0}, "on_each_pair's_order": {"agree": 6, "disagree": 0}, "mean_difference": 0.0975, "mean_absolute_difference_as_percent_of_the_mean_size": 3.8, "mean_absolute_difference_in_changes_between_members_as_percent_of_their_mean_size": 5.6}, "r²SCAN against HSE06": {"on_each_member's_sign": {"agree": 4, "disagree": 0}, "on_each_pair's_order": {"agree": 6, "disagree": 0}, "mean_difference": -0.288, "mean_absolute_difference_as_percent_of_the_mean_size": 11.2, "mean_absolute_difference_in_changes_between_members_as_percent_of_their_mean_size": 15.0}, "r²SCAN+rVV10 against HSE06": {"on_each_member's_sign": {"agree": 4, "disagree": 0}, "on_each_pair's_order": {"agree": 5, "disagree": 0, "too_close_to_tell": 1}, "mean_difference": -0.518, "mean_absolute_difference_as_percent_of_the_mean_size": 20.2, "mean_absolute_difference_in_changes_between_members_as_percent_of_their_mean_size": 27.5}, "RPBE against HSE06": {"on_each_member's_sign": {"agree": 4, "disagree": 0}, "on_each_pair's_order": {"agree": 6, "disagree": 0}, "mean_difference": 0.343, "mean_absolute_difference_as_percent_of_the_mean_size": 13.4, "mean_absolute_difference_in_changes_between_members_as_percent_of_their_mean_size": 26.1}}}]}